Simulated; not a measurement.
{"title": "The residual resistivity of OsSi (CsCl type) with Os on sites of Si, 6.1 for each 100 of all its sites, which is 12% of its Si sites", "composition, at.%": {"Si": 43.9, "Os": 56.1}, "the perfect crystal": "OsSi (CsCl type), Pm-3m (221)", "series": ["The residual resistivity of OsSi (CsCl type) with Os on sites of Si", "The residual resistivity of OsSi (CsCl type) with defects, about 6 for each 100 of all the crystal's sites", "The residual resistivity of silicides with the other element on sites of Si, about 6 for each 100 of all the crystal's sites"], "method": "The Kubo–Greenwood formula, summed by our own script on the levels and velocities of plane-wave PAW DFT in VASP 6.6.1, in PBEsol, r²SCAN and LDA, all on structures that PBEsol relaxed at 400 eV on 2×2×2 k-points. Each method has one self-consistent run on each cell, on 8 other inequivalent k-points, at 400 eV, with a Gaussian smearing of 0.1 eV and the PBE PAW datasets Si and Os. The moments are collinear and began parallel, but were free to turn over, and no other magnetic order was tried. Each spin's resistivity is fitted alone, and the two are combined in parallel, as if no spin flipped. PBEsol comes first, since r²SCAN tends to overestimate metals' moments. Since weak moments are easily lost, each run's charge first settled without spin, and moments of 1.2 μB on each Os then had 20 steps of plain mixing, before Pulay's. The atoms' relaxation had no spin. The perfect crystal was run without spin. A periodic cell conducts perfectly by itself, so each one's conductivity, as a mean over directions, was summed with an added scattering rate η of 0.1 to 0.5 eV (a Lorentzian's half width), and fitted to 1/(ρ + aη) + cη. The result is the cells' mean ρ, and the extrapolation is our own. The atoms are at rest, so it leaves out phonons, as well as grain boundaries, surfaces, spin–orbit coupling and localisation beyond the cell.", "structures found by": "Three supercells of different shapes each had 106 Si and 106 Os sites. In each, 13 random Si atoms were replaced by Os. Each cell was shaken and relaxed on the learned potential PET-MAD, and PBEsol then relaxed its atoms and its cell. The disorder is frozen in, and wasn't annealed. We didn't calculate whether the crystal would hold so much, or would hold it in this form, so a real film may instead have other defects, clusters or a second phase.", "our tests": "We compared about 680 of our results with about 3 defects for each 100 sites, in PBEsol, with the dilute limit by another method and program, which they needn't match exactly. In hosts with ample carriers, about 530 defects with no spin gave a median of 0.99 times that limit, with four fifths between 0.78 and 1.22 times, and all between 0.3 and 2.5. Another 70 weak scatterers, whose limit is under 5 µΩ·cm, gave 0.8 to 2.3 times, and 34 that were run with spin 0.2 to 1.9. In semimetals and other hosts with few carriers, 46 gave 0.1 to 3.3 times. That leaves out the cases that we call unresolved and ten whose guests lay in another place, and no larger amount was compared. The functionals share these errors, so their spread is no bound on them.", "lab check": "This method narrowly passed its lab check on crystals. r²SCAN (or PBEsol, for three with moments) was off by a factor of 1.32 on average, where our limit for passing is 1.35, against the measured residual resistivities of 21 crystals with 2 to 26% of vacancies or solutes. It gave 0.6 to 1.3 times the measured value, but 3.5 times for one nitride whose perfect crystal is unstable. It put in the right order all ten pairs that differ only in amount, and whose measured values differ by over 20%. None had interstitials or exchanged atoms, and none was of NiAl, TiN, Ru, Mo, Rh or Ir.", "doubts": ["Its moments began parallel, and its electrons' spins never flip. Unaligned moments or spin–orbit coupling could raise the value. r²SCAN tends to overestimate metals' moments.", "Spin–orbit coupling, which these values lack, raised the resistivity of a lone defect of their sort by 91% in our other runs."], "results": {"PBEsol": {"the residual resistivity, in µΩ·cm": 155, "the same from each cell alone, µΩ·cm": [177, 146, 143], "the same from η of 0.2 to 0.6 eV, µΩ·cm": 161, "the same for each spin alone, along the starting moments and against them, as a mean over the cells with spin, µΩ·cm": [310, 310], "the same for the perfect crystal, which should give zero, µΩ·cm": 1.2, "states at the Fermi level, per eV and atom": 0.32, "the perfect crystal's states there": 0.16, "mean and largest size of an atom's moment, μB": [0.0, 0.71], "each cell's net moment and the sum of its atoms' moments' sizes, μB": [[0.9, 0.9], [0.0, 0.0], [0.0, 0.0]]}, "r²SCAN": {"the residual resistivity, in µΩ·cm": 168, "the same from each cell alone, µΩ·cm": [192, 152, 161], "the same from η of 0.2 to 0.6 eV, µΩ·cm": 176, "the same for each spin alone, along the starting moments and against them, as a mean over the cells with spin, µΩ·cm": [340, 340], "the same for the perfect crystal, which should give zero, µΩ·cm": 1.3, "states at the Fermi level, per eV and atom": 0.27, "the perfect crystal's states there": 0.14, "mean and largest size of an atom's moment, μB": [0.01, 1.2], "each cell's net moment and the sum of its atoms' moments' sizes, μB": [[2.5, 2.5], [1.1, 1.1], [0.2, 0.2]]}, "LDA": {"the residual resistivity, in µΩ·cm": 153, "the same from each cell alone, µΩ·cm": [173, 147, 139], "the same from η of 0.2 to 0.6 eV, µΩ·cm": 159, "the same for each spin alone, along the starting moments and against them, as a mean over the cells with spin, µΩ·cm": [310, 310], "the same for the perfect crystal, which should give zero, µΩ·cm": 1.2, "states at the Fermi level, per eV and atom": 0.32, "the perfect crystal's states there": 0.16, "mean and largest size of an atom's moment, μB": [0.0, 0.49], "each cell's net moment and the sum of its atoms' moments' sizes, μB": [[0.6, 0.6], [0.0, 0.0], [0.0, 0.0]]}}, "the methods' range, as % of their mean": 9, "the resistivity over the number of defects for each 100 of all the sites, µΩ·cm": {"PBEsol": 25, "r²SCAN": 27, "LDA": 25}, "each element's rough share of the states at the Fermi level within the atoms' spheres, in PBEsol, %": {"Si": 8, "Os": 92}, "the relaxed cells, in PBEsol": {"density, g/cm³": 15.2, "the perfect crystal's density, g/cm³": 14.3, "swelling over the perfect crystal with as many sites, % by volume (unsure by 0.5 points or more)": 2.6, "the largest principal strain of any cell against the perfect crystal, at equal volumes, % (unsure by up to 2 points)": 2.9, "rms move of the atoms from their sites, Å": 0.2, "shortest and typical distance from an atom of the first element to the nearest of the second, Å": {"Si–Si": [2.69, 2.89], "Si–Os": [2.3, 2.46], "Os–Os": [2.45, 2.75]}}, "the first cell": {"vectors, Å": [[0.006, -11.892, 6.005], [2.915, -5.92, -11.956], [14.643, 2.966, 3.003]], "atoms, Å": [["Si", 4.24, -10.32, -7.39], ["Si", 4.16, -16.63, -4.48], ["Si", 4.58, -13.42, -4.69], ["Si", 4.39, -13.33, -1.52], ["Si", 4.32, -10.34, -4.43], ["Si", 4.4, -10.41, -1.53], ["Si", 4.31, -10.37, 1.34], ["Si", 4.55, -10.82, 4.57], ["Si", 4.39, -7.43, -7.4], ["Si", 4.35, -7.37, -4.47], ["Si", 4.44, -7.43, -1.56], ["Si", 4.57, -7.37, 4.7], ["Si", 4.37, -4.42, -7.43], ["Si", 4.4, -4.46, -4.47], ["Si", 4.37, -4.48, -1.5], ["Si", 7.34, -10.1, -7.35], ["Si", 4.47, -13.4, 1.51], ["Si", 4.46, -1.61, -1.49], ["Si", 4.34, -1.59, 1.48], ["Si", 7.31, -16.45, -4.36], ["Si", 7.26, -13.37, -1.66], ["Si", 7.3, -10.31, -4.38], ["Si", 7.32, -10.38, -1.52], ["Si", 7.23, -10.42, 1.37], ["Si", 7.52, -10.47, 4.41], ["Si", 7.3, -7.36, -7.44], ["Si", 7.31, -7.31, -4.47], ["Si", 7.32, -7.44, -1.47], ["Si", 7.17, -7.4, 1.67], ["Si", 9.86, -13.35, -4.81], ["Si", 7.26, -4.45, -7.52], ["Si", 7.23, -4.58, -1.36], ["Si", 7.3, -4.45, 1.56], ["Si", 10.31, -10.31, -7.42], ["Si", 7.44, -1.46, -1.46], ["Si", 7.32, -1.56, 1.63], ["Si", 10.27, -7.41, -7.42], ["Si", 10.22, -4.47, -10.39], ["Si", 10.29, -13.3, -1.62], ["Si", 10.29, -10.33, -4.4], ["Si", 10.37, -10.26, 1.36], ["Si", 10.26, -7.36, -4.42], ["Si", 10.26, -7.42, -1.44], ["Si", 10.25, -7.36, 1.55], ["Si", 10.18, -7.45, 4.53], ["Si", 13.13, -13.33, -4.45], ["Si", 10.29, -4.45, -7.49], ["Si", 10.15, -4.41, -4.43], ["Si", 10.31, -4.47, -1.32], ["Si", 10.23, -4.45, 1.59], ["Si", 10.24, -4.46, 4.55], ["Si", 10.14, -1.57, -4.48], ["Si", 10.31, -1.49, 1.61], ["Si", 13.19, -7.37, -7.39], ["Si", 10.3, 1.51, 1.58], ["Si", 13.25, -13.37, -1.46], ["Si", 13.21, -10.37, -4.46], ["Si", 13.15, -10.39, -1.48], ["Si", 13.24, -10.37, 1.5], ["Si", 13.12, -10.39, 4.46], ["Si", 13.2, -7.37, -4.46], ["Si", 13.18, -7.38, -1.48], ["Si", 13.22, -7.39, 1.56], ["Si", 13.19, -7.45, 4.45], ["Si", 13.08, -7.38, 7.47], ["Si", 13.18, -4.42, -7.41], ["Si", 13.11, -4.43, -4.44], ["Si", 13.14, -4.42, -1.46], ["Si", 13.16, -4.42, 1.53], ["Si", 13.21, -4.41, 4.47], ["Si", 16.12, -10.33, -4.43], ["Si", 13.15, -1.51, -4.45], ["Si", 13.09, -1.47, -1.49], ["Si", 13.19, -1.53, 1.54], ["Si", 13.23, -1.47, 4.52], ["Si", 13.18, 1.47, 1.41], ["Si", 16.28, -4.24, -7.49], ["Si", 16.12, -10.45, -1.46], ["Si", 16.1, -10.4, 1.5], ["Si", 1.47, -13.33, 1.46], ["Si", 16.08, -7.43, -4.44], ["Si", 16.1, -7.45, -1.49], ["Si", 1.46, -10.44, -1.52], ["Si", 1.35, -10.36, 4.28], ["Si", 16.04, -4.46, -4.39], ["Si", 16.08, -4.43, -1.47], ["Si", 1.38, -7.44, -1.55], ["Si", 1.72, -7.61, 1.88], ["Si", 16.05, -1.4, -4.46], ["Si", 1.45, -4.44, -4.5], ["Si", 1.42, -4.46, -1.57], ["Si", 1.5, -4.47, 1.52], ["Si", 1.51, -1.57, -1.61], ["Os", 0.1, -5.98, 2.96], ["Os", 14.69, -8.91, 8.56], ["Os", 2.86, -14.78, -6.02], ["Os", 2.91, -14.82, -2.88], ["Os", 2.9, -11.87, -5.97], ["Os", 2.93, -11.89, -3.01], ["Os", 2.91, -11.9, -0.05], ["Os", 3.04, -12.03, 2.94], ["Os", 2.91, -8.96, -8.91], ["Os", 2.87, -8.89, -5.97], ["Os", 2.9, -8.9, -3.08], ["Os", 4.1, -7.3, 1.67], ["Os", 2.96, -8.91, -0.27], ["Os", 3.34, -9.24, 3.39], ["Os", 2.87, -5.97, -8.62], ["Os", 2.89, -5.92, -5.89], ["Os", 2.88, -5.94, -3.05], ["Os", 4.14, -4.71, 1.48], ["Os", 2.94, -6.01, -0.28], ["Os", 3.03, -5.68, 3.46], ["Os", 2.94, -2.94, -5.95], ["Os", 2.92, -3.01, -3.01], ["Os", 2.87, -3.07, -0.05], ["Os", 3.0, -0.27, -0.12], ["Os", 7.26, -13.42, -4.82], ["Os", 5.73, -15.35, -5.83], ["Os", 5.82, -14.87, -2.95], ["Os", 5.78, -11.57, -5.83], ["Os", 5.86, -11.84, -2.93], ["Os", 5.83, -11.93, 0.05], ["Os", 6.03, -12.01, 3.05], ["Os", 5.82, -8.79, -8.93], ["Os", 5.83, -8.74, -5.93], ["Os", 5.85, -8.87, -3.0], ["Os", 5.86, -8.93, -0.04], ["Os", 7.09, -7.49, 4.64], ["Os", 5.93, -9.13, 2.93], ["Os", 5.84, -9.37, 5.93], ["Os", 5.82, -5.93, -8.89], ["Os", 7.56, -4.26, -4.52], ["Os", 5.85, -5.85, -5.95], ["Os", 5.85, -5.94, -2.97], ["Os", 5.87, -6.02, 0.03], ["Os", 5.89, -5.76, 3.09], ["Os", 7.62, -1.75, -4.43], ["Os", 5.84, -2.96, -6.0], ["Os", 5.83, -3.03, -2.96], ["Os", 5.83, -3.1, 0.04], ["Os", 5.85, -2.92, 3.04], ["Os", 5.95, -0.25, 0.07], ["Os", 8.81, -14.87, -3.14], ["Os", 8.76, -11.47, -5.95], ["Os", 10.22, -10.4, -1.4], ["Os", 8.8, -11.89, -3.11], ["Os", 8.66, -11.97, -0.23], ["Os", 10.02, -10.54, 4.54], ["Os", 8.92, -11.64, 2.55], ["Os", 8.81, -8.7, -5.9], ["Os", 8.77, -8.9, -2.96], ["Os", 8.75, -8.82, 0.03], ["Os", 8.83, -8.79, 2.93], ["Os", 8.8, -8.89, 6.16], ["Os", 8.77, -5.93, -8.95], ["Os", 8.78, -5.88, -6.06], ["Os", 8.75, -6.03, -2.88], ["Os", 8.78, -5.93, 0.1], ["Os", 8.78, -5.9, 3.07], ["Os", 8.74, -2.94, -6.39], ["Os", 9.95, -1.21, -1.55], ["Os", 8.7, -3.21, -2.56], ["Os", 8.81, -2.96, 0.24], ["Os", 8.81, -2.95, 3.13], ["Os", 8.84, 0.0, 0.4], ["Os", 11.77, -14.86, -2.87], ["Os", 11.68, -11.83, -5.92], ["Os", 11.78, -11.81, -2.96], ["Os", 11.76, -11.91, 0.05], ["Os", 11.74, -11.84, 2.98], ["Os", 11.75, -8.86, -5.89], ["Os", 11.72, -8.82, -2.96], ["Os", 11.76, -8.81, 0.03], ["Os", 11.71, -8.89, 3.0], ["Os", 11.69, -8.91, 5.99], ["Os", 11.71, -5.93, -8.78], ["Os", 11.69, -5.9, -5.87], ["Os", 11.68, -5.87, -2.92], ["Os", 11.72, -5.91, 0.08], ["Os", 11.71, -5.91, 3.03], ["Os", 11.64, -5.93, 6.0], ["Os", 11.63, -2.94, -5.92], ["Os", 11.6, -2.92, -2.94], ["Os", 11.7, -2.92, 0.06], ["Os", 11.73, -2.95, 3.06], ["Os", 11.72, 0.02, 0.04], ["Os", 11.76, 0.04, 3.07], ["Os", 16.34, -13.56, -1.48], ["Os", 14.65, -14.83, -3.02], ["Os", 14.64, -11.88, -2.95], ["Os", 14.64, -11.88, 0.02], ["Os", 14.63, -11.89, 3.01], ["Os", 14.69, -8.88, -5.96], ["Os", 14.62, -8.89, -2.98], ["Os", 14.64, -8.91, -0.03], ["Os", 1.7, -10.1, 1.67], ["Os", 14.66, -8.91, 2.93], ["Os", 14.62, -8.95, 5.8], ["Os", 14.65, -5.9, -5.93], ["Os", 14.61, -5.92, -2.95], ["Os", 14.62, -5.93, 0.01], ["Os", 14.63, -5.94, 2.99], ["Os", 4.71, -13.52, -7.48], ["Os", 14.44, -5.92, 6.0], ["Os", 14.57, -2.95, -5.9], ["Os", 14.56, -2.97, -2.95], ["Os", 14.61, -2.98, -0.01], ["Os", 14.67, -2.96, 2.98], ["Os", 14.61, -0.03, -0.05], ["Os", 4.16, -7.25, -10.48], ["Os", 14.65, -0.04, 2.89]]}, "run_times": ["relaxations with the learned potential PET-MAD, and not DFT, 4 runs (212 atoms): 20 to 70 s each on 4 vCPUs (AMD EPYC, Intel Xeon).", "PBEsol relaxation, in VASP, 8 runs (212 atoms): 717 to 6,974 s each on 32 vCPUs (AMD EPYC, Intel Xeon).", "r²SCAN single point with optical matrix elements, in VASP, 6 runs (212 atoms): 1,079 to 20,920 s each on 32 vCPUs (AMD EPYC, Intel Xeon).", "PBEsol single point with optical matrix elements, in VASP, 6 runs (212 atoms): 813 to 8,060 s each on 32 vCPUs (AMD EPYC, Intel Xeon).", "LDA single point with optical matrix elements, in VASP, 6 runs (212 atoms): 1,184 to 11,383 s each on 32 vCPUs (AMD EPYC, Intel Xeon)."]}